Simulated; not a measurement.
{"formula": "CsMn3O6", "space_group": "C2", "property": "band gap", "method": {"name": "HSE06, without phonons or spin–orbit coupling", "program": "dft", "known_error": "In our tests on 44 magnetic insulators of 3d metals, HSE06 missed the measured gap, mostly an edge of absorption, by 0.7 eV on average, and was usually too wide."}, "notes": ["Whether the gap is direct is judged in the zone of the magnetic cell, which is twice as large as the crystal's primitive cell and folds its bands.", "Excitations within a partly filled d shell can absorb light far below this gap.", "The remaining notes are on the crystal's structure and ground state.", "r²SCAN+U can choose the wrong magnetic order, or give one to a crystal that really has none."], "structure": {"cell": {"a": 5.131, "b": 8.567, "c": 7.266, "beta": 102.57}, "sites": [["Cs", "2a", 0, 0, 0], ["Mn", "2b", 0, 0.1693, 0.5], ["Mn", "2b", 0, 0.5039, 0.5], ["Mn", "2b", 0, 0.8331, 0.5], ["O", "4c", 0.1765, 0.6686, 0.6478], ["O", "4c", 0.2141, 0.3374, 0.6342], ["O", "4c", 0.2135, 1, 0.6337]], "relaxed_in": "r²SCAN+U (U = 1.7 eV on Mn)", "starting_structure": "a guess, made by putting other elements into another crystal's structure, and relaxing or resizing it with learned potentials"}, "values": {"band_gap_eV": 2.55, "gap_type": "indirect", "least_direct_gap_eV": 2.68, "sizes_of_the_largest_moments_within_atomic_spheres_μB": {"Mn": 3.35}}, "ground_state": {"method": "r²SCAN+U", "program": "dft", "energy_above_hull_meV_per_atom": 0, "band_gap_eV": 1.25, "magnetic_order": "antiferromagnetic"}, "run_times": {"this_property": ["HSE06 single point with band energies (20 atoms, 36 k-points, bands at 7 k-points, spin-polarised): 2.1 min on 16 vCPUs (Intel Xeon)."]}}